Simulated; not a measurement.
{"formula": "RbIBr4", "space_group": "C2/c", "property": "effective masses", "method": {"name": "r²SCAN+rVV10 without spin–orbit coupling or phonons, as the bare bands' conductivity masses, averaged over each edge's carriers at 300 K", "program": "The DFT code and BoltzTraP2 26.3.1", "known_error": "We have no test on bands as narrow as its holes', whose masses depend strongly on the functional, and whose real carriers often hop as small polarons, while in our tests the electrons' masses of 12 semiconductors were 8% off HSE06's."}, "notes": ["A carrier's mass is the harmonic mean over directions.", "The distance to the next band is the least at one k-point, among the states within 0.1 eV of the edge.", "Spin–orbit coupling on its heavy atoms can change the masses markedly.", "Coordinates of k are in the reciprocal axes of the conventional cell.", "The remaining notes are on the crystal's structure and ground state.", "The gap of a halide in r²SCAN+rVV10 is typically 25 to 35% too narrow, by our tests."], "values": {"electron_mass_mₑ": 2.5, "electron_masses_by_direction_mₑ": {"normal to the bc plane": 1.5, "along b": 2.8, "along c": 5.8}, "electron_density_of_states_mass_mₑ": 6.9, "effective_density_of_conduction_states_at_300_K_per_cm3": 4.5e+20, "conduction_bottom_at": "near k = (0.5, 0.39, 0.17)", "distance_to_the_next_conduction_band_eV": 0.0, "hole_mass_mₑ": 3.1, "hole_masses_by_direction_mₑ": {"at 20° from the normal to the ab plane": 2.3, "at 20° from a": 3.1, "along b": 4.6}, "hole_density_of_states_mass_mₑ": 7.8, "effective_density_of_valence_states_at_300_K_per_cm3": 5.5e+20, "valence_top_at": "near k = (0.5, 0.39, 0.17)", "distance_to_the_next_valence_band_eV": 0.09}, "structure": {"cell": {"a": 12.978, "b": 5.97, "c": 11.077, "beta": 97.97}, "sites": [["Rb", "4e", 0, 0.2483, 0.25], ["I", "4c", 0.25, 0.25, 0], ["Br", "8f", 0.0448, 0.2458, 0.9217], ["Br", "8f", 0.2276, 0.0943, 0.6529]], "relaxed_in": "r²SCAN+rVV10", "starting_structure": "a calculated one from the Alexandria database"}, "ground_state": {"method": "r²SCAN+rVV10", "program": "dft", "energy_above_hull_meV_per_atom": 0, "magnetic_order": "none"}, "run_times": {"this_property": ["r²SCAN+rVV10 single point with band energies, 6 runs (12 atoms, 24 k-points): from 8 s (bands at 43 k-points) to 22 s (bands at 320 k-points) on 16 vCPUs, summing to 80 s.", "r²SCAN+rVV10 single point with band energies (12 atoms, 24 k-points, bands at 2 k-points): 7 s on 4 vCPUs (Intel Xeon).", "BoltzTraP2, band interpolation and Boltzmann transport (12 atoms, 8 bands, 663 irreducible k-points): 24 s on 4 vCPUs (Intel Xeon).", "Together these used 23 vCPU-minutes."]}}